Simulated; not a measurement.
{"material": "amorphous Ta₀.₆Nb₀.₄O₂.₅ on Si₃Ge", "family": "amorphous insulators on silicon, germanium and other cubic channels", "design": {"channel": "Si3Ge", "host": "Ta", "guest": "Nb", "share": 0.4, "nitrogen": 0}, "what": "one cell of amorphous Ta₀.₆Nb₀.₄O₂.₅", "formula": "Nb11Ta17O70", "method": "Quenched from the melt with the learned potential PET-MAD, which also gave the vibrations, and relaxed with its cell in r²SCAN (our DFT code). The gap with vibrations is from one snapshot, so its difference from the gap at rest is noisy. A gap is at Γ. It passes over one filled level for every 20 anions, and up to as many empty ones that are spread over fewer than ten atoms. The optical permittivity is from r²SCAN in VASP.", "check_against_measurements": {"summary": "This method failed its check, against internal photoemission from one group on 12 channels and photoemission from seven groups on silicon. Between channels, a change in the insulator's conduction edge over the channel's valence edge was 0.68 eV off (root mean square), where 0.5 was allowed and predicting no change gives 0.70. A change of insulator was 0.69 eV off for electrons, against 0.64, and 0.87 for holes, against 0.92. Without silica, both were about twice as far off as predicting no change. Against internal photoemission, the conduction edges of insulators other than silica lay 0.5 eV too low on silicon, on average, and 0.5 eV too high on germanium. Barriers for holes were 0.7 eV too high on average, and Al₂O₃'s and HfO₂'s on silicon 0.9 to 2.3 eV too high. Nine of the alloy channels weren't compared, SiGe among them. The channel's gap, which the barrier for electrons subtracts, is unchecked, as are the density, the permittivity and the bonds.", "properties": {}}, "caveats": ["By our own rule, a cell is partly crystallised if its cations' strongest Bragg peak is over half a perfect crystal's. Glassy ones have 0.15 to 0.4 of it, and some lie between.", "The hybrid's gaps of these glasses can miss those of real films by about 2 eV either way. Silica's is 9.9 eV against a measured 8.9 (Afanas'ev and Stesmans, 2000)."], "quench_ps": 14.4, "partly_crystallised": false, "density_g_cm3": 5.679, "optical_permittivity_zz": 3.931, "gap_ev": {"r2scan": 3.617, "hse06": 4.662, "dielectric_dependent_pbe0": 5.466, "dielectric_dependent_pbe0_with_vibrations": 5.368}, "cations": {"Nb": {"anions_around": 5.727, "median_bond_angstrom": 1.953}, "Ta": {"anions_around": 5.647, "median_bond_angstrom": 1.955}}, "largest_force_left_ev_angstrom": 0.048, "structure_from_learned_potential": {"lattice_angstrom": [[11.57, 0.0, 0.0], [0.0, 11.57, 0.0], [0.0, 0.0, 11.57]], "sites_fractional": [["O", 0.073, 0.884, 0.385], ["Nb", 0.2025, 0.8347, 0.3072], ["Ta", 0.3984, 0.6272, 0.4325], ["Ta", 0.7543, 0.0205, 0.9619], ["O", 0.5795, 0.5043, 0.8113], ["O", 0.0587, 0.9394, 0.9398], ["O", 0.007, 0.5416, 0.6131], ["Nb", 0.4952, 0.5441, 0.6714], ["Nb", 0.4186, 0.028, 0.6464], ["O", 0.8517, 0.8952, 0.986], ["O", 0.7866, 0.5612, 0.6504], ["O", 0.9343, 0.389, 0.2661], ["Ta", 0.188, 0.9872, 0.8177], ["Ta", 0.3379, 0.3208, 0.5169], ["O", 0.9767, 0.9716, 0.1974], ["O", 0.7139, 0.2942, 0.2185], ["O", 0.7475, 0.6927, 0.465], ["O", 0.0913, 0.4229, 0.0696], ["Ta", 0.1886, 0.4591, 0.952], ["O", 0.7035, 0.647, 0.2226], ["Ta", 0.8847, 0.4249, 0.626], ["Nb", 0.0589, 0.2053, 0.616], ["O", 0.6399, 0.7552, 0.9971], ["O", 0.7597, 0.8129, 0.7931], ["O", 0.7322, 0.4463, 0.3872], ["O", 0.1926, 0.0555, 0.2287], ["O", 0.3925, 0.1831, 0.5966], ["O", 0.7668, 0.3297, 0.702], ["O", 0.2692, 0.8548, 0.8614], ["Ta", 0.7372, 0.2705, 0.0572], ["O", 0.1782, 0.8526, 0.149], ["O", 0.1722, 0.2774, 0.2322], ["Ta", 0.4863, 0.9177, 0.3373], ["O", 0.7251, 0.8882, 0.5755], ["O", 0.3526, 0.089, 0.8092], ["O", 0.1331, 0.1291, 0.7294], ["Ta", 0.7606, 0.7265, 0.6302], ["O", 0.507, 0.5942, 0.3024], ["O", 0.3616, 0.2047, 0.0859], ["O", 0.5589, 0.5593, 0.5102], ["O", 0.3161, 0.918, 0.3745], ["Ta", 0.3107, 0.1678, 0.2358], ["O", 0.0556, 0.9162, 0.739], ["O", 0.4577, 0.7355, 0.8752], ["O", 0.1847, 0.309, 0.5588], ["Nb", 0.3282, 0.2079, 0.9218], ["O", 0.7285, 0.1887, 0.8977], ["O", 0.6212, 0.3791, 0.0143], ["Nb", 0.3026, 0.6926, 0.8451], ["O", 0.0367, 0.1555, 0.0794], ["O", 0.0864, 0.5129, 0.8307], ["O", 0.6056, 0.703, 0.6967], ["O", 0.5091, 0.0002, 0.5017], ["O", 0.3821, 0.6435, 0.6023], ["O", 0.4582, 0.2927, 0.8777], ["O", 0.217, 0.0695, 0.968], ["O", 0.8552, 0.9893, 0.4286], ["O", 0.5015, 0.5741, 0.0543], ["Ta", 0.0257, 0.2994, 0.167], ["O", 0.9354, 0.1803, 0.2899], ["O", 0.5137, 0.9214, 0.7338], ["O", 0.229, 0.6294, 0.9694], ["O", 0.9217, 0.752, 0.6702], ["O", 0.0693, 0.1143, 0.4751], ["Ta", 0.4934, 0.4496, 0.9397], ["Ta", 0.5782, 0.694, 0.1293], ["Ta", 0.6624, 0.5868, 0.3767], ["O", 0.6118, 0.9625, 0.9244], ["O", 0.8996, 0.1412, 0.6317], ["Nb", 0.6928, 0.0188, 0.4881], ["O", 0.8442, 0.0306, 0.8166], ["O", 0.9052, 0.3435, 0.492], ["Nb", 0.9301, 0.863, 0.8337], ["O", 0.4793, 0.7773, 0.4266], ["Nb", 0.0454, 0.6398, 0.7348], ["O", 0.4991, 0.8211, 0.1982], ["Nb", 0.814, 0.2963, 0.3483], ["O", 0.4325, 0.0575, 0.2577], ["O", 0.28, 0.9599, 0.6509], ["Ta", 0.5924, 0.8172, 0.8338], ["O", 0.3412, 0.4708, 0.441], ["O", 0.6465, 0.9586, 0.3432], ["O", 0.9963, 0.3331, 0.7049], ["O", 0.3694, 0.5384, 0.8089], ["O", 0.208, 0.3069, 0.879], ["O", 0.358, 0.2476, 0.3722], ["O", 0.7439, 0.1065, 0.0989], ["O", 0.3392, 0.4292, 0.011], ["O", 0.7369, 0.1786, 0.4332], ["O", 0.263, 0.6876, 0.3554], ["Ta", 0.0944, 0.0019, 0.0909], ["Ta", 0.9857, 0.0308, 0.358], ["Nb", 0.7738, 0.1689, 0.7279], ["O", 0.1928, 0.6944, 0.7159], ["O", 0.8833, 0.3219, 0.0487], ["O", 0.9852, 0.7173, 0.8748], ["O", 0.4441, 0.3997, 0.6277], ["O", 0.6553, 0.1061, 0.6446]]}, "structure_after_r2scan": {"lattice_angstrom": [[11.625, 0.219, 0.218], [0.219, 11.719, 0.141], [0.218, 0.141, 11.209]], "sites_fractional": [["O", 0.0791, 0.8815, 0.3872], ["Nb", 0.2175, 0.8475, 0.3102], ["Ta", 0.4064, 0.6407, 0.4498], ["Ta", 0.7347, 0.0208, 0.9713], ["O", 0.5868, 0.4946, 0.8286], ["O", 0.0499, 0.9393, 0.9411], ["O", 0.9955, 0.5309, 0.5876], ["Nb", 0.5061, 0.5262, 0.6898], ["Nb", 0.4352, 0.0426, 0.6549], ["O", 0.8373, 0.8949, 0.9987], ["O", 0.7811, 0.5616, 0.649], ["O", 0.9328, 0.393, 0.2548], ["Ta", 0.1626, 0.9832, 0.7925], ["Ta", 0.3386, 0.3312, 0.5196], ["O", 0.9892, 0.9755, 0.1861], ["O", 0.7166, 0.3134, 0.2327], ["O", 0.7423, 0.6946, 0.4553], ["O", 0.0875, 0.4208, 0.0469], ["Ta", 0.1971, 0.4605, 0.9316], ["O", 0.7063, 0.6206, 0.2216], ["Ta", 0.8675, 0.4253, 0.6029], ["Nb", 0.0474, 0.2208, 0.6073], ["O", 0.6307, 0.7409, 0.0004], ["O", 0.759, 0.8063, 0.7949], ["O", 0.7652, 0.445, 0.4358], ["O", 0.1818, 0.0568, 0.2565], ["O", 0.4002, 0.191, 0.5887], ["O", 0.7502, 0.3272, 0.6792], ["O", 0.2451, 0.8398, 0.8233], ["Ta", 0.7295, 0.2707, 0.0671], ["O", 0.2104, 0.8733, 0.1429], ["O", 0.164, 0.2817, 0.2368], ["Ta", 0.4911, 0.9249, 0.346], ["O", 0.728, 0.8858, 0.5699], ["O", 0.4259, 0.1069, 0.8123], ["O", 0.117, 0.1333, 0.7267], ["Ta", 0.7608, 0.7294, 0.6293], ["O", 0.514, 0.6023, 0.3164], ["O", 0.3392, 0.1851, 0.0875], ["O", 0.5626, 0.5583, 0.5204], ["O", 0.3201, 0.9218, 0.3927], ["Ta", 0.2964, 0.1699, 0.2486], ["O", 0.0286, 0.9203, 0.7308], ["O", 0.4434, 0.7323, 0.8693], ["O", 0.1858, 0.3129, 0.5648], ["Nb", 0.34, 0.2002, 0.9163], ["O", 0.7179, 0.1917, 0.9026], ["O", 0.6155, 0.3862, 0.0366], ["Nb", 0.3017, 0.6924, 0.8016], ["O", 0.0686, 0.1608, 0.0681], ["O", 0.086, 0.5018, 0.8086], ["O", 0.6102, 0.6967, 0.7095], ["O", 0.5197, 0.0073, 0.5003], ["O", 0.3927, 0.6476, 0.6368], ["O", 0.4627, 0.297, 0.9128], ["O", 0.2275, 0.0556, 0.9307], ["O", 0.8653, 0.9937, 0.4226], ["O", 0.4844, 0.5791, 0.0739], ["Ta", 0.0277, 0.3034, 0.1521], ["O", 0.9396, 0.1806, 0.2785], ["O", 0.5164, 0.9131, 0.731], ["O", 0.2166, 0.6286, 0.9279], ["O", 0.9194, 0.741, 0.646], ["O", 0.0681, 0.1191, 0.4727], ["Ta", 0.482, 0.4535, 0.9624], ["Ta", 0.5739, 0.6842, 0.1448], ["Ta", 0.675, 0.5765, 0.3878], ["O", 0.6029, 0.9527, 0.9353], ["O", 0.8946, 0.1414, 0.639], ["Nb", 0.7004, 0.0195, 0.4798], ["O", 0.8214, 0.0242, 0.8195], ["O", 0.9345, 0.3176, 0.486], ["Nb", 0.916, 0.8582, 0.8454], ["O", 0.4801, 0.7854, 0.448], ["Nb", 0.0388, 0.6257, 0.7097], ["O", 0.5046, 0.8206, 0.2107], ["Nb", 0.8284, 0.293, 0.3505], ["O", 0.4264, 0.0612, 0.2696], ["O", 0.288, 0.9908, 0.6635], ["Ta", 0.5843, 0.8076, 0.8393], ["O", 0.343, 0.4887, 0.4643], ["O", 0.653, 0.959, 0.3352], ["O", 0.9713, 0.3382, 0.7027], ["O", 0.3755, 0.5181, 0.8213], ["O", 0.2342, 0.3106, 0.8592], ["O", 0.3542, 0.2681, 0.3663], ["O", 0.7179, 0.1107, 0.1117], ["O", 0.3255, 0.4371, 0.0318], ["O", 0.7429, 0.1776, 0.4329], ["O", 0.2786, 0.7007, 0.3618], ["Ta", 0.1109, 0.0035, 0.0789], ["Ta", 0.0006, 0.0322, 0.352], ["Nb", 0.7613, 0.1699, 0.7258], ["O", 0.1786, 0.6833, 0.6746], ["O", 0.8799, 0.3036, 0.0466], ["O", 0.9778, 0.7128, 0.8593], ["O", 0.4537, 0.3924, 0.6366], ["O", 0.6495, 0.1009, 0.6425]]}, "run_times": ["r²SCAN and HSE06 on the channel's crystal in our DFT code (8 atoms): 120 s on 16 vCPUs (Intel Xeon).", "melt, quench and vibrations of the glass with PET-MAD, 6 runs (98 atoms): 1,461 to 2,230 s each on 4 vCPUs (AMD EPYC).", "r²SCAN relaxation of the glass in our DFT code, 6 runs (98 atoms): 199 to 407 s each on 16 vCPUs (AMD EPYC).", "levels of the glass in our DFT code, once with HSE06 and twice with dielectric-dependent PBE0, 6 runs (98 atoms): 219 to 662 s each on 16 vCPUs (AMD EPYC, Intel Xeon).", "melt and quench of the insulator on the channel with PET-MAD, 10 runs (216 atoms): 791 to 1,218 s each on 16 vCPUs (AMD EPYC, Intel Xeon).", "r²SCAN relaxation of the stack in our DFT code, 10 runs (216 atoms): 225 to 637 s each on 16 vCPUs (AMD EPYC, Intel Xeon)."]}